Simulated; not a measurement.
{"formula": "CrMnCoGe", "space_group": "F-43m", "property": "Bader charges", "method": {"name": "r²SCAN, with Bader's analysis of the density", "program": "our DFT code", "known_error": "In our tests on over 100 crystals, our DFT code's and VASP's mean charges of an element differed by 0.01 e in the median, and by about 0.3 e at most, in perchlorates, where our DFT code's match a calculation with all the electrons."}, "notes": ["A Bader charge is not an oxidation state: in a salt it's usually smaller, and in an alloy it also counts how the atoms share the space.", "Our own script averages the atoms' charges, and gives any maximum of the density on a bond between two like atoms of a non-metal or metalloid to those atoms.", "Electrons between the atoms, as in an electride, count as an atom's unless the density has a maximum there.", "The remaining notes are on the crystal's structure and ground state.", "r²SCAN can give a metal moments that are too large, or that the real one lacks, and can choose the wrong order."], "values": {"mean_charges_e": {"Cr": 0.46, "Mn": 0.37, "Co": -0.26, "Ge": -0.57}, "mean_basin_volumes_Å3": {"Cr": 11.3, "Mn": 11.3, "Co": 12.4, "Ge": 15.6}}, "structure": {"cell": {"a": 5.872}, "sites": [["Cr", "4a", 0, 0, 0], ["Mn", "4c", 0.25, 0.25, 0.25], ["Co", "4b", 0.5, 0.5, 0.5], ["Ge", "4d", 0.75, 0.75, 0.75]], "relaxed_in": "r²SCAN", "starting_structure": "a calculated one from the Open Quantum Materials Database"}, "ground_state": {"method": "r²SCAN", "program": "our DFT code", "energy_above_hull_meV_per_atom": 0, "magnetic_order": "ferrimagnetic"}, "run_times": {"this_property": ["Our DFT code, r²SCAN single point with Bader charges (4 atoms, 16×16×16 k-mesh, spin-polarised): 66 s on 4 vCPUs (AMD EPYC)."]}}